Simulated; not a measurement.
{"formula": "TlLaSe2", "space_group": "R-3m", "property": "band gap", "method": {"name": "HSE06, without phonons or spin–orbit coupling, but for the values that name the coupling", "program": "dft", "known_error": "In our tests on 150 semiconductors to which it gave 1 to 4 eV, HSE06 missed the measured gap by 0.3 eV on average, and was up to about 1 eV too narrow in ionic ones."}, "notes": ["The change that spin–orbit coupling makes to the gap is from HSE06 made self-consistent with it.", "Coordinates of k are in the reciprocal axes of the conventional cell."], "structure": {"cell": {"a": 4.387, "c": 22.811}, "sites": [["Tl", "3a", 0, 0, 0], ["La", "3b", 0, 0, 0.5], ["Se", "6c", 0, 0, 0.2383]], "relaxed_in": "r²SCAN+rVV10", "starting_structure": "a calculated one, made by putting other elements into a structure from the Materials Project or the Crystallography Open Database and relaxing it with the learned potential PET-OMat"}, "values": {"band_gap_eV": 2.08, "gap_type": "indirect", "valence_top_at": "zone-boundary point k = (0, 0, 1.5)", "conduction_bottom_at": "zone-boundary point k = (0, 0.5, 1)", "least_direct_gap_eV": 2.67, "least_direct_gap_at": "zone-boundary point k = (0, 0, 1.5)", "band_gap_with_spin_orbit_eV": 2.05, "least_direct_gap_with_spin_orbit_eV": 2.5}, "ground_state": {"method": "r²SCAN+rVV10", "program": "dft", "energy_above_hull_meV_per_atom": 0, "band_gap_eV": 1.85, "band_gap_with_spin_orbit_eV": 1.83, "magnetic_order": "none"}, "run_times": {"this_property": ["HSE06 single point with band energies (4 atoms, 81 k-points, bands at 4 k-points): 12 s on 16 vCPUs (Intel Xeon).", "HSE06 single point (4 atoms, 32 k-points): 6 s on 16 vCPUs (AMD EPYC).", "HSE06+SOC single point (4 atoms, 32 k-points): 21 s on 16 vCPUs (AMD EPYC).", "Together these used 10 vCPU-minutes."]}}